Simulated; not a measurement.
{"formula": "BaInSb", "space_group": "P3m1", "property": "spin–orbit splittings at the band edges", "method": {"name": "r²SCAN with spin–orbit coupling", "program": "dft", "known_error": "In our tests on 11 semiconductors with no atom heavier than tellurium, r²SCAN's split-off energies were typically 5% under the measured ones (in Carrier and Wei, arXiv:cond-mat/0403409), while its gaps are usually too narrow, and its spin splittings have had only one test against measurement (Sakano et al., arXiv:1205.3005)."}, "notes": ["The bands, and so the gap, were made self-consistent with spin–orbit coupling, with no atom moved.", "Coordinates of k are in the reciprocal axes of the conventional cell.", "The remaining notes are on the crystal's structure and ground state.", "Without spin–orbit coupling, a narrow gap in r²SCAN+rVV10 of a compound of Sb, Te, Hg or Tl can be too wide as well as too narrow."], "values": {"r²SCAN_gap_without_the_coupling_eV": 0.59, "r²SCAN_gap_with_the_coupling_eV": 0.52, "valence_top_at": "near k = (0.08, 0, 0.42)", "conduction_bottom_at": "near k = (0.46, 0, 0.14)", "valence_spin_splitting_meV": 120, "conduction_spin_splitting_meV": 6}, "structure": {"cell": {"a": 4.765, "c": 5.455}, "sites": [["Ba", "1a", 0, 0, 0], ["In", "1b", "1/3", "2/3", 0.386], ["Sb", "1c", "2/3", "1/3", 0.6018]], "relaxed_in": "r²SCAN+rVV10", "starting_structure": "a calculated one from the Alexandria database"}, "ground_state": {"method": "r²SCAN+rVV10", "program": "dft", "energy_above_hull_meV_per_atom": 65, "magnetic_order": "none"}, "notes_on_the_results": {"notes": ["Without the coupling, neither edge is a threefold level that lies clear of the other bands, so no split-off energy is given.", "Spins at the valence edge: the band's two branches lie 122 meV apart. The edge lies 0.159 Å⁻¹ from A, where time reversal makes them meet, and 183 meV higher than the band there. That is more than the splitting, so the edge has been moved by something else, and no linear coefficient describes it. Close to A the band's branches part by 2αk, with α of 1.13 eV Å across [0 0 1] and next to nothing along it, which doesn't count as the edge's.", "Spins at the conduction edge: the band's two branches lie 5.7 meV apart. The edge lies 0.168 Å⁻¹ from M, where time reversal makes them meet, and 38 meV lower than the band there. That is more than the splitting, so the edge has been moved by something else, and no linear coefficient describes it. Close to M the band's branches part by 2αk, with α of 0.41 eV Å along [0 1 0] and next to nothing across it, which doesn't count as the edge's.", "The remaining notes are on the crystal's structure and ground state.", "Another structure of this formula, one from Alexandria in space group Pnma, lies 65 meV per atom below the crystal."]}, "run_times": {"this_property": ["r²SCAN single point, 2 runs (3 atoms): 7 s (5×5×5 k-mesh) and 10 s (448 k-points) on 4 vCPUs (Intel Xeon).", "r²SCAN single point with band energies, 5 runs (3 atoms, 288 k-points): from 10 s (bands at 15 k-points) to 20 s (bands at 133 k-points) on 4 vCPUs (Intel Xeon), summing to 64 s.", "r²SCAN+SOC single point with band energies (3 atoms, 144 k-points, with a search for the band edges over many further k-points): 38 s on 4 vCPUs (Intel Xeon).", "Together these used 7.9 vCPU-minutes."]}}